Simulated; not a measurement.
{"material": "amorphous Al₀.₆Mg₀.₄O₁.₃ on GaN", "family": "amorphous insulators on GaN and silicon carbide", "design": {"channel": "GaN", "host": "Al", "guest": "Mg", "share": 0.4, "nitrogen": 0}, "what": "one periodic stack of amorphous Al₀.₆Mg₀.₄O₁.₃ and GaN(0001), with two interfaces", "formula": "Al34Ga120Mg23H18N120O83", "method": "Quenched from the melt with the learned potential PET-MAD, and partly relaxed in r²SCAN with the channel's inner planes held. The barriers use this stack's line-up, HSE06 edges for the channel, and dielectric-dependent PBE0 edges for the vibrating glass. The channel is two mirrored halves, whose backs are capped with hydrogen and face each other across a gap.", "check_against_measurements": {"summary": "Barriers for holes were compared with 18 photoemission values from three groups, mostly of simple oxides on GaN. A change of insulator within one group's values was 0.63 eV off, against 1.03 eV for predicting no change, but among the metal oxides alone it was hardly better than predicting no change. Barriers for electrons failed the same check (1.6 eV off, no better than no change), and oxynitrides, the interface's own dipole and the other properties are unchecked.", "properties": {"barrier for holes": {"bar": "missed, with an error in a change of 0.63 eV, where 0.5 was allowed and predicting no change gives 1.03", "least_change_taken_as_resolved": "0.65 eV"}}, "failed": {"barrier for electrons": "an error in a change of 1.63 eV, against a bar of 0.50 and 1.60 for predicting no change"}}, "known_limit": "Against 12 measured cases on GaN and SiC, ten of this method's conduction edges were within about 0.8 eV, as often high as low. MgO's was about 3 eV too low, and that of an oxide of Al and Ti 1.5 eV too high. So a change in the barrier for electrons between insulators was no better than predicting none.", "caveats": ["By our own rule, a cell is partly crystallised if its cations' strongest Bragg peak is over half a perfect crystal's. Glassy ones have 0.15 to 0.4 of it, and some lie between.", "The hybrid's gaps of these glasses can miss those of real films by about 2 eV either way. Silica's is 9.9 eV against a measured 8.9 (Afanas'ev and Stesmans, 2000), and MgO's barriers on GaN are 2.3 eV for holes and 0.1 for electrons, against a measured 1.2 and 2.8 (Supardan and colleagues, 2019)."], "against_photoemission": "This very pair wasn't compared. In the check's Al₂O₃ on GaN, the insulator's conduction edge over the channel's valence edge is 0.13 eV above the median of 3 series of measurements (whose values span 0.8 eV), and the barrier for holes is within 0.1 eV of the median of 2 series of measurements (whose values span 0.8 eV). In the check's Al₀.₆₄Ti₀.₃₆O₁.₆₈ on GaN, the insulator's conduction edge over the channel's valence edge is 1.55 eV above one group's measured value, and the barrier for holes is 0.66 eV above one group's measured value. This design may miss by another amount.", "quench_ps": 13.8, "partly_crystallised": false, "strongest_bragg_peak_of_the_cations": 0.325, "barriers_ev": {"electrons": 1.724, "holes": 1.976}, "r2scan_gap_at_one_k_point_ev": 2.37, "largest_force_left_ev_angstrom": 0.064, "structure_from_learned_potential": {"lattice_angstrom": [[9.567, 5.524, 0.0], [-9.567, 5.524, 0.0], [0.0, 0.0, 45.828]], "sites_fractional": [["Ga", 0.0093, 0.5052, 0.6112], ["Ga", 0.1767, 0.8385, 0.6123], ["Ga", 0.0056, 0.003, 0.6138], ["Ga", 0.1745, 0.3338, 0.6133], ["Ga", 0.3425, 0.668, 0.6119], ["Ga", 0.344, 0.1705, 0.6123], ["Ga", 0.5079, 0.498, 0.6129], ["Ga", 0.6757, 0.8377, 0.6115], ["Ga", 0.5041, 0.0017, 0.6088], ["Ga", 0.6764, 0.3347, 0.6107], ["Ga", 0.8399, 0.6648, 0.6138], ["Ga", 0.838, 0.168, 0.6102], ["N", 0.1759, 0.6712, 0.5981], ["N", 0.3382, 0.0037, 0.5971], ["N", 0.1739, 0.1672, 0.5992], ["N", 0.3408, 0.4994, 0.5987], ["N", 0.5076, 0.8351, 0.5975], ["N", 0.509, 0.3346, 0.5976], ["N", 0.6739, 0.6677, 0.5994], ["N", 0.8416, 0.0031, 0.5977], ["N", 0.6725, 0.168, 0.5967], ["N", 0.8409, 0.5024, 0.5979], ["N", 0.0047, 0.8341, 0.5999], ["N", 0.0079, 0.3361, 0.5986], ["Ga", 0.1681, 0.6677, 0.5555], ["Ga", 0.3332, 0.0006, 0.5549], ["Ga", 0.1673, 0.1666, 0.5562], ["Ga", 0.3342, 0.4996, 0.5559], ["Ga", 0.5008, 0.833, 0.5551], ["Ga", 0.5007, 0.3334, 0.5553], ["Ga", 0.6676, 0.6664, 0.5561], ["Ga", 0.8346, 0.0001, 0.5553], ["Ga", 0.6675, 0.1672, 0.5545], ["Ga", 0.8343, 0.5008, 0.5554], ["Ga", 0.0003, 0.8335, 0.5564], ["Ga", 0.0016, 0.3339, 0.5557], ["N", 0.0, 0.5, 0.5416], ["N", 0.1667, 0.8333, 0.5416], ["N", 0.0, 0.0, 0.5416], ["N", 0.1667, 0.3333, 0.5416], ["N", 0.3333, 0.6667, 0.5416], ["N", 0.3333, 0.1667, 0.5416], ["N", 0.5, 0.5, 0.5416], ["N", 0.6667, 0.8333, 0.5416], ["N", 0.5, 0.0, 0.5416], ["N", 0.6667, 0.3333, 0.5416], ["N", 0.8333, 0.6667, 0.5416], ["N", 0.8333, 0.1667, 0.5416], ["Ga", 0.0, 0.5, 0.4989], ["Ga", 0.1667, 0.8333, 0.4989], ["Ga", 0.0, 0.0, 0.4989], ["Ga", 0.1667, 0.3333, 0.4989], ["Ga", 0.3333, 0.6667, 0.4989], ["Ga", 0.3333, 0.1667, 0.4989], ["Ga", 0.5, 0.5, 0.4989], ["Ga", 0.6667, 0.8333, 0.4989], ["Ga", 0.5, 0.0, 0.4989], ["Ga", 0.6667, 0.3333, 0.4989], ["Ga", 0.8333, 0.6667, 0.4989], ["Ga", 0.8333, 0.1667, 0.4989], ["N", 0.1667, 0.6667, 0.4849], ["N", 0.3333, 1.0, 0.4849], ["N", 0.1667, 0.1667, 0.4849], ["N", 0.3333, 0.5, 0.4849], ["N", 0.5, 0.8333, 0.4849], ["N", 0.5, 0.3333, 0.4849], ["N", 0.6667, 0.6667, 0.4849], ["N", 0.8333, 1.0, 0.4849], ["N", 0.6667, 0.1667, 0.4849], ["N", 0.8333, 0.5, 0.4849], ["N", 0.0, 0.8333, 0.4849], ["N", 1.0, 0.3333, 0.4849], ["Ga", 0.1667, 0.6667, 0.4422], ["Ga", 0.3333, 1.0, 0.4422], ["Ga", 0.1667, 0.1667, 0.4422], ["Ga", 0.3333, 0.5, 0.4422], ["Ga", 0.5, 0.8333, 0.4422], ["Ga", 0.5, 0.3333, 0.4422], ["Ga", 0.6667, 0.6667, 0.4422], ["Ga", 0.8333, 1.0, 0.4422], ["Ga", 0.6667, 0.1667, 0.4422], ["Ga", 0.8333, 0.5, 0.4422], ["Ga", 0.0, 0.8333, 0.4422], ["Ga", 1.0, 0.3333, 0.4422], ["N", 0.0, 0.5, 0.4282], ["N", 0.1667, 0.8333, 0.4282], ["N", 0.0, 0.0, 0.4282], ["N", 0.1667, 0.3333, 0.4282], ["N", 0.3333, 0.6667, 0.4282], ["N", 0.3333, 0.1667, 0.4282], ["N", 0.5, 0.5, 0.4282], ["N", 0.6667, 0.8333, 0.4282], ["N", 0.5, 0.0, 0.4282], ["N", 0.6667, 0.3333, 0.4282], ["N", 0.8333, 0.6667, 0.4282], ["N", 0.8333, 0.1667, 0.4282], ["Ga", 0.0, 0.5, 0.3855], ["Ga", 0.1667, 0.8333, 0.3855], ["Ga", 0.0, 0.0, 0.3855], ["Ga", 0.1667, 0.3333, 0.3855], ["Ga", 0.3333, 0.6667, 0.3855], ["Ga", 0.3333, 0.1667, 0.3855], ["Ga", 0.5, 0.5, 0.3855], ["Ga", 0.6667, 0.8333, 0.3855], ["Ga", 0.5, 0.0, 0.3855], ["Ga", 0.6667, 0.3333, 0.3855], ["Ga", 0.8333, 0.6667, 0.3855], ["Ga", 0.8333, 0.1667, 0.3855], ["N", 0.1667, 0.6667, 0.3716], ["N", 0.3333, 1.0, 0.3716], ["N", 0.1667, 0.1667, 0.3716], ["N", 0.3333, 0.5, 0.3716], ["N", 0.5, 0.8333, 0.3716], ["N", 0.5, 0.3333, 0.3716], ["N", 0.6667, 0.6667, 0.3716], ["N", 0.8333, 1.0, 0.3716], ["N", 0.6667, 0.1667, 0.3716], ["N", 0.8333, 0.5, 0.3716], ["N", 0.0, 0.8333, 0.3716], ["N", 1.0, 0.3333, 0.3716], ["H", 0.3333, 1.0, 0.3493], ["H", 0.1667, 0.1667, 0.3493], ["H", 0.3333, 0.5, 0.3493], ["H", 0.5, 0.8333, 0.3493], ["H", 0.6667, 0.6667, 0.3493], ["H", 0.6667, 0.1667, 0.3493], ["H", 0.8333, 0.5, 0.3493], ["H", 0.0, 0.8333, 0.3493], ["H", 1.0, 0.3333, 0.3493], ["Ga", 0.9988, 0.4996, 0.9989], ["Ga", 0.1698, 0.8317, 0.9987], ["Ga", 0.0029, 1.0, 0.9989], ["Ga", 0.1612, 0.334, 0.0008], ["Ga", 0.334, 0.6671, 0.0019], ["Ga", 0.3387, 0.1671, 0.9989], ["Ga", 0.4902, 0.495, 0.9989], ["Ga", 0.67, 0.8301, 0.0016], ["Ga", 0.5004, 0.0008, 0.0004], ["Ga", 0.6656, 0.3379, 0.0009], ["Ga", 0.8329, 0.6654, 0.001], ["Ga", 0.829, 0.1638, 0.0008], ["N", 0.1648, 0.6641, 0.0139], ["N", 0.333, 0.9991, 0.0142], ["N", 0.1693, 0.1678, 0.0119], ["N", 0.3278, 0.4983, 0.0154], ["N", 0.5036, 0.8347, 0.0142], ["N", 0.4981, 0.3336, 0.0143], ["N", 0.6625, 0.6593, 0.014], ["N", 0.8361, 0.0, 0.0141], ["N", 0.665, 0.1693, 0.0137], ["N", 0.8347, 0.5007, 0.0143], ["N", 0.0024, 0.8328, 0.0133], ["N", 0.9937, 0.3319, 0.0143], ["Ga", 0.166, 0.6663, 0.0565], ["Ga", 0.3331, 0.9998, 0.0565], ["Ga", 0.1674, 0.1668, 0.0559], ["Ga", 0.333, 0.4997, 0.0571], ["Ga", 0.5005, 0.8337, 0.0569], ["Ga", 0.4995, 0.3334, 0.0566], ["Ga", 0.6656, 0.6648, 0.0567], ["Ga", 0.8342, 0.0002, 0.0567], ["Ga", 0.6664, 0.1671, 0.0566], ["Ga", 0.834, 0.5001, 0.0568], ["Ga", 0.001, 0.8335, 0.0562], ["Ga", 0.9993, 0.3338, 0.0567], ["N", 0.0, 0.5, 0.0706], ["N", 0.1667, 0.8333, 0.0706], ["N", 0.0, 0.0, 0.0706], ["N", 0.1667, 0.3333, 0.0706], ["N", 0.3333, 0.6667, 0.0706], ["N", 0.3333, 0.1667, 0.0706], ["N", 0.5, 0.5, 0.0706], ["N", 0.6667, 0.8333, 0.0706], ["N", 0.5, 0.0, 0.0706], ["N", 0.6667, 0.3333, 0.0706], ["N", 0.8333, 0.6667, 0.0706], ["N", 0.8333, 0.1667, 0.0706], ["Ga", 0.0, 0.5, 0.1133], ["Ga", 0.1667, 0.8333, 0.1133], ["Ga", 0.0, 0.0, 0.1133], ["Ga", 0.1667, 0.3333, 0.1133], ["Ga", 0.3333, 0.6667, 0.1133], ["Ga", 0.3333, 0.1667, 0.1133], ["Ga", 0.5, 0.5, 0.1133], ["Ga", 0.6667, 0.8333, 0.1133], ["Ga", 0.5, 0.0, 0.1133], ["Ga", 0.6667, 0.3333, 0.1133], ["Ga", 0.8333, 0.6667, 0.1133], ["Ga", 0.8333, 0.1667, 0.1133], ["N", 0.1667, 0.6667, 0.1273], ["N", 0.3333, 1.0, 0.1273], ["N", 0.1667, 0.1667, 0.1273], ["N", 0.3333, 0.5, 0.1273], ["N", 0.5, 0.8333, 0.1273], ["N", 0.5, 0.3333, 0.1273], ["N", 0.6667, 0.6667, 0.1273], ["N", 0.8333, 1.0, 0.1273], ["N", 0.6667, 0.1667, 0.1273], ["N", 0.8333, 0.5, 0.1273], ["N", 0.0, 0.8333, 0.1273], ["N", 1.0, 0.3333, 0.1273], ["Ga", 0.1667, 0.6667, 0.17], ["Ga", 0.3333, 1.0, 0.17], ["Ga", 0.1667, 0.1667, 0.17], ["Ga", 0.3333, 0.5, 0.17], ["Ga", 0.5, 0.8333, 0.17], ["Ga", 0.5, 0.3333, 0.17], ["Ga", 0.6667, 0.6667, 0.17], ["Ga", 0.8333, 1.0, 0.17], ["Ga", 0.6667, 0.1667, 0.17], ["Ga", 0.8333, 0.5, 0.17], ["Ga", 0.0, 0.8333, 0.17], ["Ga", 1.0, 0.3333, 0.17], ["N", 0.0, 0.5, 0.184], ["N", 0.1667, 0.8333, 0.184], ["N", 0.0, 0.0, 0.184], ["N", 0.1667, 0.3333, 0.184], ["N", 0.3333, 0.6667, 0.184], ["N", 0.3333, 0.1667, 0.184], ["N", 0.5, 0.5, 0.184], ["N", 0.6667, 0.8333, 0.184], ["N", 0.5, 0.0, 0.184], ["N", 0.6667, 0.3333, 0.184], ["N", 0.8333, 0.6667, 0.184], ["N", 0.8333, 0.1667, 0.184], ["Ga", 0.0, 0.5, 0.2267], ["Ga", 0.1667, 0.8333, 0.2267], ["Ga", 0.0, 0.0, 0.2267], ["Ga", 0.1667, 0.3333, 0.2267], ["Ga", 0.3333, 0.6667, 0.2267], ["Ga", 0.3333, 0.1667, 0.2267], ["Ga", 0.5, 0.5, 0.2267], ["Ga", 0.6667, 0.8333, 0.2267], ["Ga", 0.5, 0.0, 0.2267], ["Ga", 0.6667, 0.3333, 0.2267], ["Ga", 0.8333, 0.6667, 0.2267], ["Ga", 0.8333, 0.1667, 0.2267], ["N", 0.1667, 0.6667, 0.2407], ["N", 0.3333, 1.0, 0.2407], ["N", 0.1667, 0.1667, 0.2407], ["N", 0.3333, 0.5, 0.2407], ["N", 0.5, 0.8333, 0.2407], ["N", 0.5, 0.3333, 0.2407], ["N", 0.6667, 0.6667, 0.2407], ["N", 0.8333, 1.0, 0.2407], ["N", 0.6667, 0.1667, 0.2407], ["N", 0.8333, 0.5, 0.2407], ["N", 0.0, 0.8333, 0.2407], ["N", 1.0, 0.3333, 0.2407], ["H", 0.3333, 1.0, 0.2629], ["H", 0.1667, 0.1667, 0.2629], ["H", 0.3333, 0.5, 0.2629], ["H", 0.5, 0.8333, 0.2629], ["H", 0.6667, 0.6667, 0.2629], ["H", 0.6667, 0.1667, 0.2629], ["H", 0.8333, 0.5, 0.2629], ["H", 0.0, 0.8333, 0.2629], ["H", 1.0, 0.3333, 0.2629], ["Al", 0.9715, 0.38, 0.8351], ["O", 0.9236, 0.5099, 0.8465], ["O", 0.346, 0.662, 0.9614], ["O", 0.3744, 0.8598, 0.6964], ["Mg", 0.1565, 0.5176, 0.7783], ["Al", 0.8972, 0.5368, 0.6752], ["O", 0.6062, 0.3582, 0.8579], ["O", 0.4044, 0.7711, 0.8623], ["Al", 0.2795, 0.8179, 0.7752], ["O", 0.0336, 0.0445, 0.8682], ["Al", 0.8201, 0.8531, 0.7351], ["O", 0.0507, 0.1814, 0.9168], ["Al", 0.3012, 0.4894, 0.9464], ["O", 0.8629, 0.202, 0.8452], ["O", 0.3356, 0.3819, 0.7993], ["O", 0.2368, 0.5315, 0.9154], ["Mg", 0.1684, 0.6547, 0.9363], ["O", 0.2008, 0.5379, 0.6993], ["O", 0.3493, 0.3569, 0.7048], ["O", 0.9848, 0.9732, 0.959], ["Al", 0.8227, 0.3101, 0.7766], ["Mg", 0.6992, 0.2847, 0.8854], ["Al", 0.6171, 0.3402, 0.8207], ["Al", 0.8305, 0.5153, 0.9444], ["Mg", 0.9986, 0.3208, 0.6701], ["O", 0.5148, 0.6378, 0.7012], ["O", 0.5207, 0.4804, 0.6532], ["O", 0.8509, 0.242, 0.9088], ["O", 0.8747, 0.7051, 0.859], ["O", 0.3311, 0.5303, 0.755], ["O", 0.3825, 0.1553, 0.9595], ["O", 0.8128, 0.4883, 0.9067], ["O", 0.7079, 0.5137, 0.808], ["O", 0.0637, 0.333, 0.7429], ["O", 0.3715, 0.1824, 0.6531], ["Al", 0.3545, 0.9997, 0.6748], ["O", 0.4657, 0.226, 0.8021], ["O", 0.3597, 0.9034, 0.9086], ["Al", 0.7024, 0.0446, 0.8373], ["O", 0.4268, 0.454, 0.9613], ["Mg", 0.9822, 0.1968, 0.8777], ["O", 0.509, 0.9941, 0.9599], ["O", 0.2012, 0.8586, 0.6524], ["O", 0.5812, 0.5261, 0.7564], ["O", 0.3113, 0.2403, 0.8561], ["O", 0.9633, 0.1532, 0.6984], ["Al", 0.5016, 0.9268, 0.8853], ["O", 0.6779, 0.0175, 0.6922], ["O", 0.6159, 0.9878, 0.8014], ["Mg", 0.341, 0.4992, 0.6739], ["Mg", 0.2384, 0.329, 0.7403], ["Al", 0.7681, 0.5771, 0.7705], ["O", 0.5163, 0.1182, 0.7507], ["O", 0.1754, 0.3313, 0.6539], ["O", 0.0888, 0.697, 0.8978], ["O", 0.1688, 0.8664, 0.7537], ["O", 0.9306, 0.7239, 0.7942], ["Mg", 0.2706, 0.3745, 0.8382], ["O", 0.4775, 0.3692, 0.91], ["O", 0.4266, 0.8243, 0.7562], ["Mg", 0.0328, 0.8635, 0.677], ["O", 0.8352, 0.8561, 0.6969], ["Al", 0.2008, 0.8771, 0.8927], ["O", 0.1578, 0.0715, 0.8107], ["O", 0.7117, 0.8943, 0.8491], ["O", 0.2242, 0.021, 0.6963], ["Mg", 0.5181, 0.8471, 0.6702], ["O", 0.8942, 0.4003, 0.6998], ["Mg", 0.5201, 0.827, 0.9461], ["Al", 0.3452, 0.9904, 0.9421], ["Al", 0.6609, 0.1466, 0.6686], ["O", 0.194, 0.9976, 0.9165], ["Al", 0.5174, 0.4932, 0.7184], ["O", 0.6709, 0.8529, 0.7487], ["O", 0.8239, 0.1657, 0.6509], ["O", 0.6895, 0.849, 0.652], ["Al", 0.9779, 0.2619, 0.9375], ["Mg", 0.2847, 0.5693, 0.8761], ["O", 0.359, 0.6726, 0.6518], ["Al", 0.3054, 0.2085, 0.7931], ["Mg", 0.5819, 0.9976, 0.7303], ["O", 0.679, 0.8152, 0.9613], ["O", 0.5831, 0.1889, 0.92], ["O", 0.5864, 0.0669, 0.8609], ["O", 0.5379, 0.1721, 0.6923], ["Mg", 0.6641, 0.3015, 0.7263], ["O", 0.8236, 0.1653, 0.9602], ["O", 0.7855, 0.4313, 0.758], ["Mg", 0.3049, 0.8346, 0.8331], ["Al", 0.5695, 0.839, 0.7792], ["Al", 0.828, 0.8197, 0.9465], ["O", 0.7892, 0.1774, 0.7497], ["O", 0.0218, 0.6896, 0.6974], ["Al", 0.93, 0.1541, 0.7368], ["Al", 0.0298, 0.7147, 0.7358], ["Al", 0.5248, 0.1007, 0.79], ["O", 0.6316, 0.4431, 0.7016], ["O", 0.0016, 0.0105, 0.6544], ["Al", 0.0511, 0.4638, 0.7217], ["O", 0.6854, 0.325, 0.6518], ["O", 0.9832, 0.5169, 0.9581], ["Al", 0.6883, 0.116, 0.9314], ["Al", 0.9256, 0.6032, 0.8807], ["O", 0.1323, 0.36, 0.9613], ["O", 0.2128, 0.8345, 0.9597], ["Mg", 0.3729, 0.6772, 0.7245], ["O", 0.4356, 0.5202, 0.8605], ["Mg", 0.1974, 0.1772, 0.6767], ["O", 0.8649, 0.7159, 0.7426], ["O", 0.1266, 0.409, 0.8533], ["Al", 0.5184, 0.293, 0.9376], ["O", 0.5286, 0.6894, 0.8004], ["O", 0.263, 0.179, 0.7564], ["O", 0.6945, 0.246, 0.8049], ["O", 0.6212, 0.9493, 0.9131], ["O", 0.9792, 0.3868, 0.7969], ["Al", 0.8363, 0.0021, 0.6758], ["Al", 0.8714, 0.6248, 0.8259], ["O", 0.3599, 0.959, 0.7992], ["Mg", 0.2053, 0.693, 0.6738], ["O", 0.0166, 0.5156, 0.6516], ["Al", 0.536, 0.3277, 0.6704], ["Al", 0.1808, 0.0654, 0.8491], ["O", 0.9512, 0.0119, 0.7515], ["Al", 0.0479, 0.0222, 0.9194], ["Mg", 0.0503, 0.9339, 0.7794], ["O", 0.2264, 0.6867, 0.8018], ["O", 0.0847, 0.5958, 0.7472], ["Mg", 0.3149, 0.0602, 0.7353], ["Mg", 0.5394, 0.7151, 0.8432], ["Mg", 0.6845, 0.6809, 0.6732], ["Al", 0.4543, 0.5347, 0.78], ["O", 0.2173, 0.9265, 0.8563], ["O", 0.6714, 0.3844, 0.9611], ["O", 0.5063, 0.0112, 0.6493], ["O", 0.8348, 0.6697, 0.9591], ["O", 0.8814, 0.8651, 0.9108], ["Al", 0.4655, 0.3757, 0.8733], ["O", 0.8421, 0.6482, 0.6552], ["Mg", 0.8553, 0.8692, 0.8689]]}, "structure_after_r2scan": {"lattice_angstrom": [[9.567, 5.524, 0.0], [-9.567, 5.524, 0.0], [0.0, 0.0, 45.828]], "sites_fractional": [["Ga", 0.0076, 0.5064, 0.6112], ["Ga", 0.175, 0.8391, 0.6126], ["Ga", 0.0034, 0.0032, 0.6142], ["Ga", 0.1718, 0.3342, 0.6134], ["Ga", 0.3403, 0.6683, 0.612], ["Ga", 0.3419, 0.1705, 0.6124], ["Ga", 0.5056, 0.4979, 0.613], ["Ga", 0.6737, 0.8378, 0.6116], ["Ga", 0.5021, 0.0017, 0.6089], ["Ga", 0.674, 0.3342, 0.6108], ["Ga", 0.837, 0.6643, 0.614], ["Ga", 0.8358, 0.1681, 0.6104], ["N", 0.1746, 0.6722, 0.5981], ["N", 0.3365, 0.004, 0.5971], ["N", 0.1721, 0.1675, 0.5993], ["N", 0.3389, 0.4997, 0.5988], ["N", 0.5058, 0.8353, 0.5975], ["N", 0.507, 0.3345, 0.5976], ["N", 0.6719, 0.6678, 0.5993], ["N", 0.8399, 0.0035, 0.5978], ["N", 0.6707, 0.168, 0.5966], ["N", 0.8386, 0.5022, 0.5979], ["N", 0.0028, 0.8342, 0.6001], ["N", 0.0056, 0.3366, 0.5987], ["Ga", 0.1681, 0.6679, 0.5557], ["Ga", 0.333, 0.0006, 0.5551], ["Ga", 0.1672, 0.1666, 0.5563], ["Ga", 0.334, 0.4997, 0.5561], ["Ga", 0.5006, 0.833, 0.5553], ["Ga", 0.5005, 0.3334, 0.5555], ["Ga", 0.6674, 0.6664, 0.5562], ["Ga", 0.8345, 0.0003, 0.5555], ["Ga", 0.6673, 0.1672, 0.5547], ["Ga", 0.834, 0.5008, 0.5555], ["Ga", 0.0001, 0.8335, 0.5567], ["Ga", 0.0013, 0.334, 0.5558], ["N", 0.0, 0.5, 0.5416], ["N", 0.1667, 0.8333, 0.5416], ["N", 0.0, 0.0, 0.5416], ["N", 0.1667, 0.3333, 0.5416], ["N", 0.3333, 0.6667, 0.5416], ["N", 0.3333, 0.1667, 0.5416], ["N", 0.5, 0.5, 0.5416], ["N", 0.6667, 0.8333, 0.5416], ["N", 0.5, 0.0, 0.5416], ["N", 0.6667, 0.3333, 0.5416], ["N", 0.8333, 0.6667, 0.5416], ["N", 0.8333, 0.1667, 0.5416], ["Ga", 0.0, 0.5, 0.4989], ["Ga", 0.1667, 0.8333, 0.4989], ["Ga", 0.0, 0.0, 0.4989], ["Ga", 0.1667, 0.3333, 0.4989], ["Ga", 0.3333, 0.6667, 0.4989], ["Ga", 0.3333, 0.1667, 0.4989], ["Ga", 0.5, 0.5, 0.4989], ["Ga", 0.6667, 0.8333, 0.4989], ["Ga", 0.5, 0.0, 0.4989], ["Ga", 0.6667, 0.3333, 0.4989], ["Ga", 0.8333, 0.6667, 0.4989], ["Ga", 0.8333, 0.1667, 0.4989], ["N", 0.1667, 0.6667, 0.4849], ["N", 0.3333, 1.0, 0.4849], ["N", 0.1667, 0.1667, 0.4849], ["N", 0.3333, 0.5, 0.4849], ["N", 0.5, 0.8333, 0.4849], ["N", 0.5, 0.3333, 0.4849], ["N", 0.6667, 0.6667, 0.4849], ["N", 0.8333, 1.0, 0.4849], ["N", 0.6667, 0.1667, 0.4849], ["N", 0.8333, 0.5, 0.4849], ["N", 0.0, 0.8333, 0.4849], ["N", 1.0, 0.3333, 0.4849], ["Ga", 0.1667, 0.6667, 0.4422], ["Ga", 0.3333, 1.0, 0.4422], ["Ga", 0.1667, 0.1667, 0.4422], ["Ga", 0.3333, 0.5, 0.4422], ["Ga", 0.5, 0.8333, 0.4422], ["Ga", 0.5, 0.3333, 0.4422], ["Ga", 0.6667, 0.6667, 0.4422], ["Ga", 0.8333, 1.0, 0.4422], ["Ga", 0.6667, 0.1667, 0.4422], ["Ga", 0.8333, 0.5, 0.4422], ["Ga", 0.0, 0.8333, 0.4422], ["Ga", 1.0, 0.3333, 0.4422], ["N", 0.0, 0.5, 0.4282], ["N", 0.1667, 0.8333, 0.4282], ["N", 0.0, 0.0, 0.4282], ["N", 0.1667, 0.3333, 0.4282], ["N", 0.3333, 0.6667, 0.4282], ["N", 0.3333, 0.1667, 0.4282], ["N", 0.5, 0.5, 0.4282], ["N", 0.6667, 0.8333, 0.4282], ["N", 0.5, 0.0, 0.4282], ["N", 0.6667, 0.3333, 0.4282], ["N", 0.8333, 0.6667, 0.4282], ["N", 0.8333, 0.1667, 0.4282], ["Ga", 0.0, 0.5, 0.3855], ["Ga", 0.1667, 0.8333, 0.3855], ["Ga", 0.0, 0.0, 0.3855], ["Ga", 0.1667, 0.3333, 0.3855], ["Ga", 0.3333, 0.6667, 0.3855], ["Ga", 0.3333, 0.1667, 0.3855], ["Ga", 0.5, 0.5, 0.3855], ["Ga", 0.6667, 0.8333, 0.3855], ["Ga", 0.5, 0.0, 0.3855], ["Ga", 0.6667, 0.3333, 0.3855], ["Ga", 0.8333, 0.6667, 0.3855], ["Ga", 0.8333, 0.1667, 0.3855], ["N", 0.1667, 0.6667, 0.3716], ["N", 0.3333, 1.0, 0.3716], ["N", 0.1667, 0.1667, 0.3716], ["N", 0.3333, 0.5, 0.3716], ["N", 0.5, 0.8333, 0.3716], ["N", 0.5, 0.3333, 0.3716], ["N", 0.6667, 0.6667, 0.3716], ["N", 0.8333, 1.0, 0.3716], ["N", 0.6667, 0.1667, 0.3716], ["N", 0.8333, 0.5, 0.3716], ["N", 0.0, 0.8333, 0.3716], ["N", 1.0, 0.3333, 0.3716], ["H", 0.3333, 1.0, 0.3493], ["H", 0.1667, 0.1667, 0.3493], ["H", 0.3333, 0.5, 0.3493], ["H", 0.5, 0.8333, 0.3493], ["H", 0.6667, 0.6667, 0.3493], ["H", 0.6667, 0.1667, 0.3493], ["H", 0.8333, 0.5, 0.3493], ["H", 0.0, 0.8333, 0.3493], ["H", 1.0, 0.3333, 0.3493], ["Ga", 0.9938, 0.4982, 0.9988], ["Ga", 0.166, 0.831, 0.9988], ["Ga", 0.9978, 0.9983, 0.9984], ["Ga", 0.1564, 0.3325, 0.0006], ["Ga", 0.3292, 0.6655, 0.002], ["Ga", 0.3339, 0.1659, 0.999], ["Ga", 0.4851, 0.494, 0.9987], ["Ga", 0.6651, 0.8289, 0.0016], ["Ga", 0.4964, 0.9999, 0.0003], ["Ga", 0.6607, 0.3367, 0.0008], ["Ga", 0.8287, 0.6642, 0.0009], ["Ga", 0.8243, 0.1625, 0.001], ["N", 0.1604, 0.663, 0.0139], ["N", 0.3296, 0.9985, 0.0143], ["N", 0.1645, 0.1663, 0.0118], ["N", 0.3231, 0.4969, 0.0155], ["N", 0.4992, 0.8336, 0.0142], ["N", 0.4938, 0.3329, 0.0142], ["N", 0.6586, 0.6584, 0.014], ["N", 0.8317, 0.9988, 0.0141], ["N", 0.6607, 0.1685, 0.0139], ["N", 0.8301, 0.4996, 0.0143], ["N", 0.9984, 0.8319, 0.0132], ["N", 0.9894, 0.3308, 0.0144], ["Ga", 0.1653, 0.6661, 0.0564], ["Ga", 0.3327, 0.9998, 0.0565], ["Ga", 0.1667, 0.1666, 0.0557], ["Ga", 0.3324, 0.4995, 0.0571], ["Ga", 0.5, 0.8336, 0.0568], ["Ga", 0.4989, 0.3335, 0.0565], ["Ga", 0.6652, 0.6646, 0.0565], ["Ga", 0.8338, 0.0001, 0.0566], ["Ga", 0.6658, 0.1671, 0.0566], ["Ga", 0.8335, 0.5001, 0.0567], ["Ga", 0.0004, 0.8334, 0.056], ["Ga", 0.9988, 0.3337, 0.0566], ["N", 0.0, 0.5, 0.0706], ["N", 0.1667, 0.8333, 0.0706], ["N", 0.0, 0.0, 0.0706], ["N", 0.1667, 0.3333, 0.0706], ["N", 0.3333, 0.6667, 0.0706], ["N", 0.3333, 0.1667, 0.0706], ["N", 0.5, 0.5, 0.0706], ["N", 0.6667, 0.8333, 0.0706], ["N", 0.5, 0.0, 0.0706], ["N", 0.6667, 0.3333, 0.0706], ["N", 0.8333, 0.6667, 0.0706], ["N", 0.8333, 0.1667, 0.0706], ["Ga", 0.0, 0.5, 0.1133], ["Ga", 0.1667, 0.8333, 0.1133], ["Ga", 0.0, 0.0, 0.1133], ["Ga", 0.1667, 0.3333, 0.1133], ["Ga", 0.3333, 0.6667, 0.1133], ["Ga", 0.3333, 0.1667, 0.1133], ["Ga", 0.5, 0.5, 0.1133], ["Ga", 0.6667, 0.8333, 0.1133], ["Ga", 0.5, 0.0, 0.1133], ["Ga", 0.6667, 0.3333, 0.1133], ["Ga", 0.8333, 0.6667, 0.1133], ["Ga", 0.8333, 0.1667, 0.1133], ["N", 0.1667, 0.6667, 0.1273], ["N", 0.3333, 1.0, 0.1273], ["N", 0.1667, 0.1667, 0.1273], ["N", 0.3333, 0.5, 0.1273], ["N", 0.5, 0.8333, 0.1273], ["N", 0.5, 0.3333, 0.1273], ["N", 0.6667, 0.6667, 0.1273], ["N", 0.8333, 1.0, 0.1273], ["N", 0.6667, 0.1667, 0.1273], ["N", 0.8333, 0.5, 0.1273], ["N", 0.0, 0.8333, 0.1273], ["N", 1.0, 0.3333, 0.1273], ["Ga", 0.1667, 0.6667, 0.17], ["Ga", 0.3333, 1.0, 0.17], ["Ga", 0.1667, 0.1667, 0.17], ["Ga", 0.3333, 0.5, 0.17], ["Ga", 0.5, 0.8333, 0.17], ["Ga", 0.5, 0.3333, 0.17], ["Ga", 0.6667, 0.6667, 0.17], ["Ga", 0.8333, 1.0, 0.17], ["Ga", 0.6667, 0.1667, 0.17], ["Ga", 0.8333, 0.5, 0.17], ["Ga", 0.0, 0.8333, 0.17], ["Ga", 1.0, 0.3333, 0.17], ["N", 0.0, 0.5, 0.184], ["N", 0.1667, 0.8333, 0.184], ["N", 0.0, 0.0, 0.184], ["N", 0.1667, 0.3333, 0.184], ["N", 0.3333, 0.6667, 0.184], ["N", 0.3333, 0.1667, 0.184], ["N", 0.5, 0.5, 0.184], ["N", 0.6667, 0.8333, 0.184], ["N", 0.5, 0.0, 0.184], ["N", 0.6667, 0.3333, 0.184], ["N", 0.8333, 0.6667, 0.184], ["N", 0.8333, 0.1667, 0.184], ["Ga", 0.0, 0.5, 0.2267], ["Ga", 0.1667, 0.8333, 0.2267], ["Ga", 0.0, 0.0, 0.2267], ["Ga", 0.1667, 0.3333, 0.2267], ["Ga", 0.3333, 0.6667, 0.2267], ["Ga", 0.3333, 0.1667, 0.2267], ["Ga", 0.5, 0.5, 0.2267], ["Ga", 0.6667, 0.8333, 0.2267], ["Ga", 0.5, 0.0, 0.2267], ["Ga", 0.6667, 0.3333, 0.2267], ["Ga", 0.8333, 0.6667, 0.2267], ["Ga", 0.8333, 0.1667, 0.2267], ["N", 0.1667, 0.6667, 0.2407], ["N", 0.3333, 1.0, 0.2407], ["N", 0.1667, 0.1667, 0.2407], ["N", 0.3333, 0.5, 0.2407], ["N", 0.5, 0.8333, 0.2407], ["N", 0.5, 0.3333, 0.2407], ["N", 0.6667, 0.6667, 0.2407], ["N", 0.8333, 1.0, 0.2407], ["N", 0.6667, 0.1667, 0.2407], ["N", 0.8333, 0.5, 0.2407], ["N", 0.0, 0.8333, 0.2407], ["N", 1.0, 0.3333, 0.2407], ["H", 0.3333, 1.0, 0.2629], ["H", 0.1667, 0.1667, 0.2629], ["H", 0.3333, 0.5, 0.2629], ["H", 0.5, 0.8333, 0.2629], ["H", 0.6667, 0.6667, 0.2629], ["H", 0.6667, 0.1667, 0.2629], ["H", 0.8333, 0.5, 0.2629], ["H", 0.0, 0.8333, 0.2629], ["H", 1.0, 0.3333, 0.2629], ["Al", 0.9541, 0.3762, 0.8352], ["O", 0.9062, 0.506, 0.8463], ["O", 0.3368, 0.6589, 0.9616], ["O", 0.3738, 0.8639, 0.6969], ["Mg", 0.1385, 0.5136, 0.7789], ["Al", 0.8979, 0.5426, 0.6751], ["O", 0.5866, 0.3512, 0.8579], ["O", 0.388, 0.7681, 0.8621], ["Al", 0.2582, 0.8125, 0.7755], ["O", 0.0174, 0.0381, 0.87], ["Al", 0.8006, 0.8493, 0.7353], ["O", 0.0376, 0.1793, 0.9167], ["Al", 0.2904, 0.4863, 0.9463], ["O", 0.8455, 0.1982, 0.8452], ["O", 0.3176, 0.3791, 0.8], ["O", 0.2273, 0.5313, 0.9157], ["Mg", 0.1578, 0.653, 0.9363], ["O", 0.1918, 0.5401, 0.6998], ["O", 0.3324, 0.3548, 0.7052], ["O", 0.9737, 0.9705, 0.9588], ["Al", 0.805, 0.3087, 0.7766], ["Mg", 0.6782, 0.2724, 0.8845], ["Al", 0.5966, 0.3352, 0.8206], ["Al", 0.8205, 0.5115, 0.9441], ["Mg", 0.9942, 0.3233, 0.6707], ["O", 0.5046, 0.6341, 0.701], ["O", 0.5163, 0.479, 0.6531], ["O", 0.8353, 0.2352, 0.9091], ["O", 0.8559, 0.6989, 0.8593], ["O", 0.3139, 0.5263, 0.7554], ["O", 0.3741, 0.1527, 0.9597], ["O", 0.7978, 0.4817, 0.9066], ["O", 0.6882, 0.5089, 0.8082], ["O", 0.0467, 0.3323, 0.7431], ["O", 0.3676, 0.1823, 0.6533], ["Al", 0.3525, 0.0051, 0.6751], ["O", 0.4444, 0.2206, 0.8023], ["O", 0.3448, 0.8985, 0.9085], ["Al", 0.6852, 0.0406, 0.8371], ["O", 0.4166, 0.452, 0.9616], ["Mg", 0.9624, 0.1922, 0.8782], ["O", 0.503, 0.9917, 0.9599], ["O", 0.1992, 0.8613, 0.6527], ["O", 0.5623, 0.521, 0.7568], ["O", 0.2929, 0.2365, 0.8573], ["O", 0.956, 0.1549, 0.6986], ["Al", 0.4869, 0.9227, 0.8851], ["O", 0.672, 0.0168, 0.6922], ["O", 0.5981, 0.9846, 0.8013], ["Mg", 0.3319, 0.4996, 0.6743], ["Mg", 0.2199, 0.3258, 0.7405], ["Al", 0.748, 0.5737, 0.7707], ["O", 0.4934, 0.1134, 0.7507], ["O", 0.1695, 0.3326, 0.6539], ["O", 0.0726, 0.6929, 0.8981], ["O", 0.1478, 0.8632, 0.7544], ["O", 0.9084, 0.7224, 0.7946], ["Mg", 0.2535, 0.3707, 0.839], ["O", 0.4652, 0.367, 0.9104], ["O", 0.4057, 0.8203, 0.7565], ["Mg", 0.0303, 0.8679, 0.6775], ["O", 0.826, 0.8566, 0.6972], ["Al", 0.1849, 0.8729, 0.8931], ["O", 0.1374, 0.0697, 0.8117], ["O", 0.695, 0.8909, 0.8492], ["O", 0.2188, 0.0232, 0.6964], ["Mg", 0.514, 0.8467, 0.6702], ["O", 0.8892, 0.4042, 0.6989], ["Mg", 0.5103, 0.8219, 0.9459], ["Al", 0.3377, 0.9898, 0.9418], ["Al", 0.6569, 0.1462, 0.6686], ["O", 0.1804, 0.9948, 0.9166], ["Al", 0.5021, 0.4878, 0.7187], ["O", 0.6472, 0.8409, 0.7483], ["O", 0.8201, 0.1661, 0.651], ["O", 0.6845, 0.849, 0.6519], ["Al", 0.9645, 0.2576, 0.9376], ["Mg", 0.2679, 0.5668, 0.8761], ["O", 0.3539, 0.6736, 0.6519], ["Al", 0.2846, 0.205, 0.7936], ["Mg", 0.5469, 0.9898, 0.7275], ["O", 0.6694, 0.8116, 0.9614], ["O", 0.5663, 0.1811, 0.9199], ["O", 0.5716, 0.0642, 0.8612], ["O", 0.5314, 0.1672, 0.6923], ["Mg", 0.6459, 0.2944, 0.7275], ["O", 0.8121, 0.1619, 0.9605], ["O", 0.7689, 0.4305, 0.7582], ["Mg", 0.2854, 0.8301, 0.8332], ["Al", 0.5509, 0.8366, 0.7789], ["Al", 0.8187, 0.8164, 0.9466], ["O", 0.7715, 0.1807, 0.7488], ["O", 0.0141, 0.6936, 0.6979], ["Al", 0.9109, 0.1537, 0.7366], ["Al", 0.0104, 0.7113, 0.7366], ["Al", 0.5046, 0.0961, 0.7899], ["O", 0.6131, 0.4338, 0.7024], ["O", 0.9969, 0.0116, 0.6547], ["Al", 0.0408, 0.4659, 0.722], ["O", 0.6779, 0.3211, 0.6516], ["O", 0.9738, 0.5148, 0.9582], ["Al", 0.6738, 0.1101, 0.9318], ["Al", 0.9091, 0.5979, 0.8807], ["O", 0.1218, 0.3565, 0.9613], ["O", 0.2072, 0.8342, 0.9599], ["Mg", 0.3657, 0.675, 0.7253], ["O", 0.4191, 0.5167, 0.861], ["Mg", 0.1919, 0.18, 0.6773], ["O", 0.8452, 0.7114, 0.7425], ["O", 0.1088, 0.4057, 0.8536], ["Al", 0.5083, 0.2903, 0.9375], ["O", 0.5094, 0.687, 0.8004], ["O", 0.2395, 0.1743, 0.7571], ["O", 0.6744, 0.2424, 0.8044], ["O", 0.6067, 0.944, 0.9128], ["O", 0.9606, 0.3823, 0.7971], ["Al", 0.83, 0.0034, 0.6762], ["Al", 0.8518, 0.6204, 0.826], ["O", 0.3408, 0.9541, 0.7994], ["Mg", 0.2028, 0.6969, 0.6742], ["O", 0.0163, 0.5225, 0.6514], ["Al", 0.5319, 0.3275, 0.6701], ["Al", 0.1642, 0.0619, 0.8499], ["O", 0.9273, 0.0094, 0.7519], ["Al", 0.0336, 0.0192, 0.9174], ["Mg", 0.0279, 0.9322, 0.7803], ["O", 0.2048, 0.682, 0.8024], ["O", 0.069, 0.5952, 0.7477], ["Mg", 0.2926, 0.056, 0.7365], ["Mg", 0.5224, 0.7116, 0.8431], ["Mg", 0.6778, 0.6802, 0.6736], ["Al", 0.4366, 0.5312, 0.7805], ["O", 0.2, 0.9227, 0.8567], ["O", 0.6624, 0.3797, 0.961], ["O", 0.5029, 0.011, 0.6492], ["O", 0.8258, 0.6661, 0.9591], ["O", 0.8666, 0.8598, 0.9108], ["Al", 0.4491, 0.3721, 0.8738], ["O", 0.8347, 0.6456, 0.6553], ["Mg", 0.8369, 0.8629, 0.8691]]}, "definitions": "The barrier for holes is the channel's valence edge less the insulator's, and that for electrons is the insulator's conduction edge less the channel's. By our own rule, the glass's valence edge passes over one filled level for every 20 anions, which in oxides usually puts it 0.2 to 0.7 eV under the highest, and with nitrogen can put it further. Its conduction edge passes over up to as many empty levels that are spread over fewer than ten atoms.", "run_times": ["r²SCAN and HSE06 on the channel's crystal (4 atoms): 11 s on 16 vCPUs (Intel Xeon).", "melt, quench and vibrations of the glass with PET-MAD, 6 runs (131 atoms): 1,795 to 3,274 s each on 4 vCPUs (AMD EPYC, Intel Xeon).", "r²SCAN relaxation of the glass in the DFT code, 6 runs (131 atoms): 74 to 202 s each on 16 vCPUs (AMD EPYC, Intel Xeon).", "levels of the glass in the DFT code, once with HSE06 and twice with dielectric-dependent PBE0, 6 runs (131 atoms): 227 to 406 s each on 16 vCPUs (AMD EPYC).", "melt and quench of the insulator on the channel with PET-MAD, 10 runs (308 atoms): 915 to 2,084 s each on 16 vCPUs (AMD EPYC, Intel Xeon).", "r²SCAN relaxation of the stack in the DFT code, 10 runs (398 atoms): 268 to 1,074 s each on 16 vCPUs (AMD EPYC, Intel Xeon)."]}